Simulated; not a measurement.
{"formula": "Sc3O3(AsO4)", "space_group": "R3m", "property": "relaxed structure and formation energy", "method": {"name": "r²SCAN", "program": "dft", "known_error": "On oxides and halides in our tests, it missed measured formation enthalpies by 0.07 eV per atom and volumes by 1% on average. Its competing phases and elements may have used any of our builds. Put on one zero, their energies agreed within 0.13 meV per atom in nine of ten, but about one magnetic run in fifty ended in another state."}, "notes": ["A learned potential took the relaxation's first steps, and DFT finished it. No distortion of lower symmetry was looked for, except any that an order of spins or orbitals brings, so the crystal may be unstable against one.", "The hull is built from a list of measured and predicted phases of these elements, in the same method. Most of those were relaxed by a learned potential and then loosely by DFT, which in a few left the potential's cell as it was.", "In our tests the cohesive energies of 22 transition metals missed by 0.4 eV per atom on average, and a compound carries its elements' errors in proportion.", "A label such as O1 counts that element's sites, in the structure's order.", "The formation energy is relative to hcp Sc (ferromagnetic in r²SCAN, unlike the real metal; the moments lower that metal by about 40 meV per Sc atom), black As (not its usual form) and O₂ molecules.", "The gap in r²SCAN is typically 20 to 30% too narrow, by our tests."], "structure": {"cell": {"a": 8.367, "c": 7.399}, "sites": [["Sc", "9b", 0.1306, 0.8694, 0], ["As", "3a", 0, 0, 0.6023], ["O", "3a", 0, 0, 0.8345], ["O", "9b", 0.2071, 0.7929, 0.7722], ["O", "9b", 0.223, 0.777, 0.2047]], "relaxed_in": "r²SCAN", "before_relaxation": {"source": "a calculated one, made by putting other elements into a structure from the Materials Project or the Crystallography Open Database and relaxing it with the learned potential PET-OMat", "space_group": "R3m", "cell": {"a": 8.52, "c": 7.398}, "sites": [["Sc", "9b", 0.1292, 0.8708, 0], ["As", "3a", 0, 0, 0.5968], ["O", "3a", 0, 0, 0.8337], ["O", "9b", 0.2075, 0.7925, 0.7727], ["O", "9b", 0.2227, 0.7773, 0.2009]]}}, "values": {"formation_energy_eV_per_atom": -3.041, "energy_above_hull_meV_per_atom": 61, "cohesive_energy_eV_per_atom": 6.21, "band_gap_eV": 5.02, "gap_is_direct": false, "least_direct_gap_eV": 5.12, "density_g_per_cm3": 3.57, "volume_Å3_per_atom": 13.59, "magnetic_order": "none", "dimensions_of_bonding": 3, "is_polar": true, "nearest_neighbours_Å": {"As–O": 1.67, "Sc–O": 2.02}, "neighbours": {"Sc": "5 O (4 at 2.02 and 1 at 2.25 Å) [ScO₅ trigonal bipyramid]", "As": "4 O (3 at 1.67 and 1 at 1.72 Å) [AsO₄ tetrahedron]", "O1": "1 As at 1.72 Å and 3 Sc at 2.25 Å", "O2": "3 Sc at 2.02 Å", "O3": "1 As at 1.67 Å and 1 Sc at 2.02 Å (As–O–Sc 148°)"}, "shortest_distances_of_other_pairs_Å": {"Sc–Sc": 3.28}, "lowest_mixture_of_other_formulas": [{"formula": "ScAsO4", "space_group": "I4_1/amd", "share_of_atoms": 0.545, "formation_energy_eV_per_atom": -2.471, "structure_is_from": "the Materials Project"}, {"formula": "Sc2O3", "space_group": "Ia-3", "share_of_atoms": 0.455, "formation_energy_eV_per_atom": -3.857, "structure_is_from": "the Materials Project"}], "energy_above_that_mixture_meV_per_atom": 61}, "notes_on_the_results": {"notes": ["Through its 5 O, Sc shares edges with 2 Sc, and corners with 4 Sc (Sc–O–Sc 124°) and 2 As. Through its 4 O, As shares corners with 6 Sc.", "Another structure of this formula, one from Alexandria in space group C222_1, lies 43 meV per atom below the crystal. That structure has a formation energy of −3.083 eV per atom and 10.6 Å³ per atom, and is listed with 22 atoms in its primitive cell. On its own mesh of k-points, that structure's gap is 3.9 eV in r²SCAN.", "No moments survive from a start with parallel spins.", "The band gap is indirect, from a point near k = (0.25, 0, 0.62) to the zone-boundary point k = (0.5, 0.5, 0). The least direct gap lies at a point near k = (0.11, 0, 0.89). Here k is in the reciprocal axes of the conventional cell."]}, "run_times": {"relaxation_and_ground_state": ["r²SCAN single point (11 atoms, 80 k-points, spin-polarised): 7 s on 4 vCPUs (AMD EPYC 9R45).", "r²SCAN single point (11 atoms, 7×7×7 k-mesh): 4 s on 16 vCPUs (AMD EPYC).", "r²SCAN relaxation (11 atoms, 80 k-points, 6 steps): 13 s on 4 vCPUs (Intel Xeon 6975P-C).", "r²SCAN single point with band energies, 2 runs (11 atoms, 80 k-points): 4 s (bands at 65 k-points) and 4 s (bands at 38 k-points) on 16 vCPUs (AMD EPYC).", "r²SCAN single point with band energies (11 atoms, 80 k-points, bands at 11 k-points): 13 s on 4 vCPUs (Intel Xeon Platinum 8259CL).", "Together these used 5.4 vCPU-minutes."]}}